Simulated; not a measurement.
{"material": "amorphous Al₅₁Si₄₉ oxynitride with 37% N", "family": "silicate glasses and oxynitrides", "design": {"base": "Si", "second": "Al", "second_percent": 51, "third": null, "third_percent": 0, "fourth": null, "fourth_percent": 0, "nitrogen": 37}, "nominal_atomic_percent": {"Al": 20.63, "N": 22.04, "O": 37.52, "Si": 19.82}, "method": "One cell of this glass, which learned potentials quenched from the melt and DFT then relaxed. One cell's values scatter about the glass's. Springs kept the hot anions from pairing. So fast a quench leaves more disorder than a real glass has, and the composition may really crystallise or unmix. VASP then calculated the cells in r²SCAN+rVV10 at one k-point, without spin. A learned potential proposes how the ions follow a strain or a field, and directions in which it slides are pinned. That can leave one cell's modulus a fifth too high. The moduli are Voigt's averages, an upper bound. Neighbours are counted within 1.32 times the cation's usual distance to its three nearest anions, and their means are over the cations. The mean bond length averages each kind of bond's median. The formation energy is from the elements' crystals and molecules, with no correction. The electrons' responses are plain r²SCAN's. The spectrum is of independent electrons on a finer mesh, with the empty bands raised by HSE06's shift. Tauc's line is fitted where α is 30,000 to 200,000 per cm, and no gap is given where it ends well below the cells' lowest transitions. The index is at 633 nm, from ε∞ in a finite field, with that spectrum's dispersion.", "check_against_measurements": {"summary": "Against measurements on dense films and bulk glasses of oxides and oxynitrides, this method's mean error, and its root-mean-square error in a change, were: density 1% low and 5% (45 cases); Young's modulus 18% low and 21% (29 cases); index 1% high and 3% (34 cases); dielectric constant κ 3% low and 37% (76 cases); Tauc gap 13% low and 23% (31 cases, and 1 with no value). Over amorphous materials of all sorts, they were 1% high and 2% for 50 bond lengths, and 1% high and 13% for 53 coordination numbers. No formation energy or thermal conductivity was compared.", "properties": {"density": {"bar": "met", "least_change_taken_as_resolved": "12%"}, "Young's modulus": {"bar": "missed, with an error in a change of 21% (23% among films), against a bar of 11% and 64% for predicting no change", "least_change_taken_as_resolved": "26%"}, "refractive index": {"bar": "missed, with an error in a change of 4.1% among films, against a bar of 3.5% and 19% for predicting no change", "least_change_taken_as_resolved": "7%"}, "dielectric constant κ": {"bar": "missed, with an error in a change of 37% (45% among films), against a bar of 15% and 90% for predicting no change", "least_change_taken_as_resolved": "57%"}, "Tauc gap": {"bar": "missed, with an error in a change of 23%, against a bar of 9% and 39% for predicting no change", "least_change_taken_as_resolved": "26%"}, "mean bond length": {"bar": "missed, with an error in a change of 2.7% among films, against a bar of 2% and 22% for predicting no change", "least_change_taken_as_resolved": "4%"}, "mean coordination number": {"bar": "missed, with an error in a change of 13% (15% among films), against a bar of 10% and 69% for predicting no change", "least_change_taken_as_resolved": "17%"}}}, "atoms_in_the_cell": {"Al": 20, "N": 22, "O": 37, "Si": 20}, "density_g_per_cm3": 3.017, "youngs_modulus_gpa": 153.541, "mean_coordination": 4.225, "mean_bond_length_angstrom": 1.769, "formation_energy_ev_per_atom": -2.306, "bulk_modulus_gpa": 110.605, "shear_modulus_gpa": 60.514, "failures": [], "structure_from_the_learned_potential": {"cubic_cell_side_angstrom": 10.334, "positions_angstrom": {"Al": [[1.408, 3.934, 6.812], [4.226, 3.19, 4.884], [4.478, 8.33, 4.287], [1.357, 2.751, 9.557], [6.342, 2.554, 7.835], [1.658, 1.548, 5.816], [1.68, 7.642, 2.556], [6.132, 5.389, 9.393], [2.695, 2.066, 2.551], [0.033, 6.218, 6.363], [9.384, 8.556, 3.398], [2.618, 6.935, 7.528], [9.004, 2.018, 6.913], [8.45, 1.228, 4.12], [4.294, 9.087, 1.722], [5.491, 8.232, 9.141], [0.244, 5.357, 9.321], [8.4, 3.165, 9.568], [0.703, 4.643, 3.623], [6.802, 1.827, 1.628]], "N": [[6.51, 5.407, 5.761], [3.501, 9.731, 0.199], [1.3, 0.817, 9.306], [7.096, 4.177, 8.487], [4.1, 1.816, 3.664], [9.501, 6.864, 9.664], [0.738, 9.938, 6.455], [4.785, 2.134, 8.708], [3.011, 0.777, 7.072], [6.364, 6.852, 8.172], [2.747, 3.093, 5.905], [1.05, 8.912, 3.807], [3.293, 8.982, 5.532], [8.819, 6.068, 7.248], [1.512, 7.897, 0.703], [1.692, 0.613, 1.868], [8.619, 0.621, 5.823], [4.521, 4.786, 3.979], [10.105, 3.615, 9.37], [3.594, 7.054, 9.369], [2.876, 2.366, 0.518], [6.833, 1.373, 3.38]], "O": [[6.144, 6.714, 3.134], [7.665, 8.34, 1.857], [8.118, 3.036, 1.128], [5.486, 2.712, 0.981], [1.241, 5.608, 7.706], [5.382, 0.299, 5.568], [4.889, 9.282, 7.873], [3.456, 7.971, 2.818], [0.405, 2.391, 6.809], [5.157, 2.804, 6.427], [8.856, 8.713, 7.612], [6.786, 5.92, 0.604], [2.04, 8.699, 8.383], [0.466, 4.813, 5.372], [2.179, 3.754, 2.973], [9.446, 0.011, 3.086], [9.786, 4.844, 2.443], [4.47, 4.576, 9.76], [8.226, 3.432, 6.245], [9.502, 9.345, 0.41], [10.023, 7.447, 2.199], [4.028, 6.247, 6.799], [9.096, 8.306, 5.094], [1.891, 6.041, 3.37], [1.355, 7.371, 6.113], [1.236, 1.339, 4.17], [1.782, 5.123, 10.226], [7.133, 0.416, 0.672], [7.305, 8.573, 9.552], [7.254, 4.407, 3.257], [2.45, 3.303, 8.272], [9.278, 2.679, 3.555], [7.955, 1.805, 8.391], [5.397, 8.044, 0.818], [3.72, 5.638, 1.537], [5.128, 9.65, 3.185], [5.647, 7.843, 5.481]], "Si": [[1.639, 8.838, 5.41], [2.343, 0.675, 0.326], [3.225, 5.095, 2.967], [4.405, 2.83, 10.166], [6.534, 7.13, 1.614], [6.157, 5.297, 4.057], [8.601, 3.775, 2.583], [5.59, 6.644, 6.555], [9.271, 9.488, 6.251], [0.786, 0.166, 3.161], [7.892, 9.387, 0.513], [10.162, 7.838, 0.561], [3.664, 2.463, 7.387], [1.674, 10.288, 7.915], [3.286, 5.638, 10.306], [7.709, 4.812, 6.894], [4.262, 9.954, 6.552], [2.648, 8.374, 9.925], [5.385, 0.797, 3.97], [8.296, 7.358, 8.394]]}}, "structure_relaxed_by_dft": {"cubic_cell_side_angstrom": 10.327, "positions_angstrom": {"Al": [[1.395, 3.92, 6.82], [4.218, 3.187, 4.883], [4.488, 8.326, 4.282], [1.356, 2.754, 9.562], [6.328, 2.547, 7.827], [1.657, 1.541, 5.816], [1.673, 7.636, 2.555], [6.127, 5.389, 9.39], [2.659, 2.058, 2.567], [0.037, 6.209, 6.354], [9.342, 8.545, 3.374], [2.609, 6.927, 7.528], [8.994, 2.011, 6.91], [8.449, 1.236, 4.118], [4.302, 9.082, 1.726], [5.519, 8.247, 9.136], [0.244, 5.35, 9.318], [8.392, 3.163, 9.558], [0.692, 4.627, 3.624], [6.801, 1.831, 1.634]], "N": [[6.506, 5.411, 5.757], [3.495, 9.726, 0.212], [1.304, 0.819, 9.296], [7.086, 4.174, 8.475], [4.084, 1.806, 3.66], [9.495, 6.851, 9.655], [0.738, 9.927, 6.446], [4.773, 2.129, 8.701], [2.999, 0.772, 7.062], [6.376, 6.854, 8.168], [2.739, 3.094, 5.906], [1.045, 8.911, 3.801], [3.295, 8.975, 5.52], [8.813, 6.056, 7.235], [1.516, 7.883, 0.697], [1.648, 0.631, 1.857], [8.613, 0.616, 5.816], [4.519, 4.785, 3.978], [10.097, 3.611, 9.352], [3.6, 7.042, 9.369], [2.871, 2.363, 0.529], [6.826, 1.396, 3.391]], "O": [[6.135, 6.722, 3.133], [7.681, 8.341, 1.868], [8.112, 3.043, 1.124], [5.494, 2.705, 0.966], [1.234, 5.606, 7.704], [5.376, 0.3, 5.568], [4.884, 9.283, 7.879], [3.453, 7.969, 2.82], [0.399, 2.374, 6.802], [5.158, 2.81, 6.418], [8.862, 8.703, 7.605], [6.788, 5.919, 0.606], [2.044, 8.685, 8.377], [0.461, 4.802, 5.371], [2.174, 3.75, 2.986], [9.424, 0.012, 3.083], [9.783, 4.854, 2.431], [4.47, 4.569, 9.758], [8.21, 3.418, 6.236], [9.519, 9.337, 0.41], [10.029, 7.44, 2.201], [4.03, 6.264, 6.799], [9.08, 8.292, 5.076], [1.879, 6.039, 3.374], [1.357, 7.365, 6.11], [1.244, 1.343, 4.164], [1.78, 5.104, 10.218], [7.16, 0.429, 0.684], [7.314, 8.582, 9.551], [7.255, 4.419, 3.253], [2.445, 3.297, 8.273], [9.283, 2.686, 3.544], [7.943, 1.805, 8.387], [5.41, 8.052, 0.809], [3.708, 5.632, 1.54], [5.143, 9.646, 3.182], [5.658, 7.851, 5.479]], "Si": [[1.641, 8.831, 5.401], [2.331, 0.673, 0.33], [3.217, 5.096, 2.974], [4.394, 2.822, 10.162], [6.54, 7.132, 1.614], [6.152, 5.3, 4.057], [8.596, 3.784, 2.573], [5.598, 6.649, 6.555], [9.26, 9.475, 6.237], [0.773, 0.166, 3.16], [7.91, 9.392, 0.513], [10.163, 7.819, 0.558], [3.66, 2.462, 7.378], [1.667, 10.278, 7.91], [3.281, 5.63, 10.301], [7.702, 4.803, 6.885], [4.255, 9.946, 6.55], [2.66, 8.365, 9.921], [5.382, 0.803, 3.971], [8.303, 7.34, 8.379]]}}, "run_times": ["melt and quench on the learned potential PET-MAD-S 1.6 (with VASP's single points, to correct its pressure), 6 runs (99 to 101 atoms): 5,930 to 7,014 s each on 4 vCPUs (AMD EPYC).", "r²SCAN+rVV10 relaxation in VASP, 6 runs (99 to 101 atoms): 152 to 371 s each on 16 vCPUs (AMD EPYC, Intel Xeon).", "r²SCAN response to a field in VASP, 4 runs (99 to 101 atoms): 545 to 828 s each on 16 vCPUs (AMD EPYC).", "r²SCAN+rVV10 force constants in VASP, 4 runs (99 to 101 atoms): 332 to 773 s each on 16 vCPUs (AMD EPYC, Intel Xeon).", "r²SCAN+rVV10 elastic constants in VASP, 6 runs (99 to 101 atoms): 493 to 919 s each on 16 vCPUs (AMD EPYC).", "HSE06 levels in VASP, 4 runs (99 to 101 atoms): 78 to 121 s each on 16 vCPUs (AMD EPYC).", "r²SCAN optical spectrum in VASP, 4 runs (99 to 101 atoms): 357 to 488 s each on 16 vCPUs (AMD EPYC)."]}